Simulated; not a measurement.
{"formula": "LiNbF6", "space_group": "R-3", "property": "electric field gradients and quadrupole couplings", "method": {"name": "r²SCAN", "program": "dft", "known_error": "In our tests on 74 crystals, 83 quadrupole couplings of various elements lay typically 10% from the measured ones, and within 25% four times in five, though small ones can be far off."}, "notes": ["The gradients are for atoms at rest. Vzz is the tensor's principal value of largest size. A coupling is the size of eQVzz/h, for the isotope's tabulated quadrupole moment Q (Stone, IAEA, INDC(NDS)-0833, 2021).", "The remaining notes are on the crystal's structure and ground state.", "The gap of a halide in r²SCAN is typically 25 to 35% too narrow, by our tests."], "structure": {"cell": {"a": 5.203, "c": 13.611}, "sites": [["Li", "3a", 0, 0, 0], ["Nb", "3b", 0, 0, 0.5], ["F", "18f", 0.0091, 0.4027, 0.2475]], "relaxed_in": "r²SCAN", "starting_structure": "a calculated one from the Materials Project"}, "values": {"sites": {"Li": {"Vzz_1e21_V_per_m2": 0.0}, "Nb": {"Vzz_1e21_V_per_m2": -0.32, "asymmetry": 0.0, "Vzz_axis": "along c", "isotope": "93Nb", "quadrupole_coupling_size_MHz": 2.48, "highest_NQR_line_MHz": 0.414}, "F": {"Vzz_1e21_V_per_m2": 4.47, "asymmetry": 0.09}}}, "ground_state": {"method": "r²SCAN", "program": "dft", "energy_above_hull_meV_per_atom": 0, "magnetic_order": "none"}, "notes_on_the_results": {"notes": ["By Löwdin's projections, Nb's d orbitals hold 2.64 electrons, and dxy + dx²−y² − (dxz + dyz)/2 − dz² is −0.01, with z along the axis of Vzz. These counts move charge from anions to cations, so they compare only between sites with like neighbours, and to about 0.03 electron. A positive imbalance makes Vzz more positive, but uneven p orbitals, which aren't counted, often outweigh it.", "At Li, Vzz is under 0.005 in size, and is counted as zero."]}, "run_times": {"this_property": ["r²SCAN single point with electric field gradients (8 atoms, 7×7×7 k-mesh): 5 s on 4 vCPUs (AMD EPYC).", "r²SCAN single point (8 atoms, 7×7×7 k-mesh): 5 s on 4 vCPUs (AMD EPYC).", "Together these used 40 vCPU-seconds."]}}